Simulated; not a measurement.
{"formula": "Rb2PdPoO6", "space_group": "P-3m1", "property": "band gap", "method": {"name": "HSE06, without phonons or spin–orbit coupling, but for the values that name the coupling", "program": "dft", "known_error": "We have no test on such crystals, and in our tests on nine compounds of Pd, Pt or Ir without moments, none an oxide, fluoride or chloride, HSE06 missed the measured gap by 0.3 eV on average, either way."}, "notes": ["If this gap lies between the filled and the empty d levels of Pd, excitations within that shell can absorb light far below it.", "The change that spin–orbit coupling makes to the gap is from HSE06 made self-consistent with it.", "The remaining notes are on the crystal's structure and ground state.", "Nearly all the compounds of Po from which the hull is built are copies of like elements' compounds, so a missing competing phase is likelier than usual."], "values": {"band_gap_eV": 3.18, "gap_type": "direct", "valence_top_at": "Γ", "conduction_bottom_at": "Γ", "least_direct_gap_eV": 3.18, "band_gap_with_spin_orbit_eV": 3.22, "least_direct_gap_with_spin_orbit_eV": 3.22}, "structure": {"cell": {"a": 6.184, "c": 5.535}, "sites": [["Rb", "2d", "1/3", "2/3", 0.1543], ["Pd", "1a", 0, 0, 0], ["Po", "1b", 0, 0, 0.5], ["O", "6i", 0.1411, 0.8589, 0.7586]], "relaxed_in": "r²SCAN", "starting_structure": "a guess, made by putting other elements into another crystal's structure, with its cell estimated from like compounds, by learned potentials and a fit to DFT's volumes"}, "ground_state": {"method": "r²SCAN", "program": "dft", "energy_above_hull_meV_per_atom": 32, "band_gap_eV": 2.07, "band_gap_with_spin_orbit_eV": 2.09, "magnetic_order": "none"}, "run_times": {"this_property": ["HSE06 single point with band energies, 2 runs (10 atoms): 20 s (4×4×4 k-mesh, bands at 2 k-points) and 28 s (3×3×3 k-mesh, bands at 1 k-point) on 16 vCPUs (Intel Xeon).", "HSE06+SOC single point with band energies (10 atoms, 3×3×3 k-mesh, bands at 1 k-point): 87 s on 16 vCPUs (Intel Xeon).", "Together these used 36 vCPU-minutes."]}}